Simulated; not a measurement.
{"formula": "Zr0.5Sc0.5Ge2", "space_group": "Cmcm", "property": "random alloy", "of": {"alloy": "Zr1-xScxGe2", "x": 0.5}, "method": {"name": "r²SCAN on a special quasirandom cell of 60 atoms, at 0 K and without the entropy of mixing", "program": "The DFT code, and icet 4.0 for the arrangement", "known_error": "We have no test on such alloys, and in our tests on six alloys of two metals, the mixing energy missed the measured or fitted one by 17 meV per atom on average, and by 48 in Cu–Au."}, "notes": ["Neither end member was found to have moments, and the cell was calculated without spin.", "The distances are means over each shared site's 10 nearest atoms."], "structure": {"cell": {"a": 3.832, "b": 15.186, "c": 3.77}, "sites": [[{"Zr": 0.5, "Sc": 0.5}, "4c", 0, 0.1052, 0.25], ["Ge", "4c", 0, 0.4438, 0.25], ["Ge", "4c", 0, 0.7493, 0.25]], "relaxed_in": "r²SCAN", "starting_structure": "one between the relaxed ZrGe2 and ScGe2, both begun in the structure of ZrGe2, which is a measured one from the Crystallography Open Database"}, "values": {"mixing_energy_meV_per_atom": -10.6, "interaction_parameter_eV_per_shared_site": -0.127, "formation_energy_eV_per_atom": -0.611, "density_g_per_cm3": 6.46, "volume_Å3_per_atom": 18.28, "volume_above_vegards_law_percent": -0.2, "mean_nearest_neighbour_distances_Å": {"Zr–Ge": 2.9, "Sc–Ge": 2.9}}, "ground_state": {"method": "r²SCAN", "program": "dft", "energy_above_hull_meV_per_atom": 0}, "notes_on_the_results": {"notes": ["Among measured and predicted phases the hull is of ZrGe2 (Cmcm), ScGe (Cmcm) and Ge, and lies 11 meV per atom below the end members in this structure, from which the mixing energy is taken.", "The mixing energy takes the end members on the cell's own k-points, and would be −10.6 meV per atom with them on their usual meshes. In our tests on small cells of metals, the k-points left errors of up to 4 meV per atom in the mixing energy.", "The structure is the supercell's average, in ZrGe2's symmetry, and the atoms lie up to 0.03 Å from its sites. A learned potential took the relaxation's first steps, and DFT finished it.", "The formation energy is relative to hcp Sc (ferromagnetic in r²SCAN, unlike the real metal; the moments lower it by about 40 meV per atom), ω-Zr (lower in r²SCAN than its usual form) and diamond Ge.", "Another structure of this formula, one built by analogy with a form of ScHfGe₄, in space group Amm2, lies 1 meV per atom below the crystal, which counts as a tie, and has nearly the same volume."]}, "run_times": {"this_property": ["r²SCAN single point, 11 runs (6 atoms): from 4 s (270 k-points, light settings) to 21 s (270 k-points, spin-polarised, light settings) on 4 vCPUs, summing to 2.1 min.", "r²SCAN single point (60 atoms, 80 k-points): 5.3 min on 16 vCPUs (AMD EPYC).", "r²SCAN relaxation, 2 runs (6 atoms, 6 steps): 30 s (360 k-points) and 55 s (384 k-points) on 4 vCPUs (AMD EPYC).", "r²SCAN relaxation, 2 runs (6 steps): 44 s (6 atoms, 800 k-points) and 16 min (60 atoms, 36 k-points) on 16 vCPUs.", "r²SCAN single point with band energies, 3 runs (6 atoms): from 5 s (384 k-points, bands at 302 k-points) to 11 s (432 k-points, bands at 1,074 k-points) on 16 vCPUs, summing to 26 s.", "r²SCAN single point with band energies, 2 runs (6 atoms, 432 k-points): 8 s (bands at 18 k-points) and 10 s (bands at 24 k-points) on 4 vCPUs (AMD EPYC).", "The learned potential PET-MAD, first guess at the structure, which DFT may not use (6 atoms): 17 s on 4 vCPUs (Intel Xeon).", "The learned potential PET-MAD, relaxations of the shaken end members, with the choice of their supercell (60 atoms): 25 s on 4 vCPUs (Intel Xeon).", "icet and the learned potential PET-MAD, search for a special quasirandom structure, and its relaxation to start DFT from (60 atoms): 26 s on 4 vCPUs (Intel Xeon).", "Together these used 6.4 vCPU-hours.", "Its runs, timed or not, include those on its pure end members."]}}